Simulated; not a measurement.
{"formula": "Cu2As2O7", "space_group": "C2/m", "property": "refractive index and optical absorption", "method": {"name": "r²SCAN by independent particles, moved to HSE06's gap, without excitons, local fields, phonons or spin–orbit coupling", "program": "dft", "known_error": "We have no test on magnets, and in our tests on 54 other crystals with direct gaps over 1.2 eV, it missed the refractive index measured below the gap by 3% on average."}, "notes": ["The onsets share the error of HSE06's gap. In our tests on nine magnetic oxides of copper, HSE06's gap was always wider than the measured one, by 1.4 eV on average.", "The remaining notes are on the crystal's structure and ground state.", "A real form can lie above another if it is made at high pressure or temperature. DFT can also misrank two forms, as r²SCAN puts rutile above anatase, and hcp Co above bcc.", "r²SCAN can choose the wrong magnetic order, or give one to a crystal that really has none."], "caution": "Some of these results are doubtful; see the notes after them.", "structure": {"cell": {"a": 7.231, "b": 8.247, "c": 4.89, "beta": 111.35}, "sites": [["Cu", "4g", 0, 0.3136, 0], ["As", "4i", 0.2061, 0, 0.4049], ["O", "2c", 0, 0, 0.5], ["O", "4i", 0.3982, 0, 0.7334], ["O", "8j", 0.2072, 0.1676, 0.2158]], "relaxed_in": "r²SCAN", "starting_structure": "a calculated one from the Materials Project"}, "values": {"refractive_index_at_long_wavelengths": 1.84, "electronic_permittivity": 3.38, "refractive_index_at_589_nm": 1.88, "refractive_index_at_589_nm_by_polarisation": {"at 29° from a": 1.76, "at 50° from c": 1.91, "along b": 1.96}, "birefringence_at_long_wavelengths": 0.176, "birefringence_at_589_nm": 0.202, "abbe_number": 28, "onset_of_direct_absorption_at_1_per_μm_eV": 4.25, "onset_above_band_gap_eV": 0.09, "onset_of_direct_absorption_at_10_per_μm_eV": 4.31, "direct_absorption_at_589_nm_per_μm": 0, "efficiency_of_an_ideal_solar_cell_0.5_μm_thick_by_direct_absorption_percent": 0.0}, "ground_state": {"method": "r²SCAN", "program": "dft", "energy_above_hull_meV_per_atom": 12, "magnetic_order": "antiferromagnetic"}, "notes_on_the_results": {"notes": ["Every transition is moved up by 2.70 eV, which makes the least direct gap 4.25 eV, as in HSE06. The band gap in HSE06 is 4.16 eV, and without phonons nothing is absorbed between the two.", "The transition across r²SCAN's least direct gap is weak: its Kane energy 2|p|²/m is 0.06 eV, as a mean over polarisations. No transition at that point up to 3.0 eV higher has a mean Kane energy of 1 eV. But absorption is strong just above that gap, so the transition across the least direct gap doesn't describe the edge.", "Some polarisation reaches 1 per μm at 4.25 eV, and at 4.37 eV all of them do, a spread of 0.13 eV. The first polarisation lies at 5° from a and the last perpendicular to the ab plane, 87° apart.", "Up to 11 eV, the mean ε₂, smoothed, has peaks of 2.7 at 4.7 eV, 2.1 at 7.2 eV and 2.6 at 9.0 eV.", "The shift exceeds the gap that it corrects, so the strength of the absorption near the edge is uncertain. Where that absorption is strong, the index is uncertain too, even at long wavelengths. In a magnet one shift for all transitions is crude, and those within an ion's own shell, which colour many such crystals, are missing. Local fields, which are strong in a molecule or a molecular ion, would lower the index most along its bonds, and can halve the birefringence.", "The remaining notes are on the crystal's structure and ground state.", "Another structure of this formula, a measured one (COD 4505377) in space group C2/c, lies 10 meV per atom below the crystal.", "Without a U, the gap in r²SCAN of a compound with moments on an open d shell can be several times too narrow."]}, "run_times": {"this_property": ["HSE06 single point with band energies (22 atoms, 36 k-points, bands at 8 k-points, spin-polarised): 79 s on 16 vCPUs (AMD EPYC).", "r²SCAN single point with independent-particle optics, 2 runs (22 atoms, 144 k-points, spin-polarised): 31 s (1 k-point for the optics, 31 empty bands) and 15 min (61 empty bands) on 16 vCPUs (AMD EPYC).", "Together these used 4.4 vCPU-hours."]}}